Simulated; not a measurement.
{"formula": "Hf3CPN", "space_group": "P-3m1", "property": "electric field gradients and quadrupole couplings", "method": {"name": "r²SCAN", "program": "dft", "known_error": "In our tests on 74 crystals, 83 quadrupole couplings of various elements lay typically 10% from the measured ones, and within 25% four times in five, though small ones can be far off."}, "notes": ["The gradients are for atoms at rest. Vzz is the tensor's principal value of largest size. A coupling is the size of eQVzz/h, for the isotope's tabulated quadrupole moment Q (Stone, IAEA, INDC(NDS)-0833, 2021). A site's number counts its element's sites in the structure's order.", "Spin–orbit coupling is left out, which can move the gradients at and beside Hf. In our tests it moved some heavy elements' by next to nothing, and Bi's in Bi₂Se₃ by over half."], "structure": {"cell": {"a": 3.349, "c": 17.15}, "sites": [["Hf", "1a", 0, 0, 0], ["Hf", "1b", 0, 0, 0.5], ["Hf", "2d", "1/3", "2/3", 0.1459], ["Hf", "2d", "1/3", "2/3", 0.3516], ["C", "2d", "1/3", "2/3", 0.5796], ["P", "2c", 0, 0, 0.2457], ["N", "2d", "1/3", "2/3", 0.9265]], "relaxed_in": "r²SCAN", "starting_structure": "a calculated one from the Open Quantum Materials Database"}, "values": {"sites": {"Hf1": {"Vzz_1e21_V_per_m2": 3.69, "asymmetry": 0.0, "isotope": "177Hf", "quadrupole_coupling_size_MHz": 301, "highest_NQR_line_MHz": 64.4}, "Hf2": {"Vzz_1e21_V_per_m2": -0.78, "asymmetry": 0.0, "isotope": "177Hf", "quadrupole_coupling_size_MHz": 63.3, "highest_NQR_line_MHz": 13.6}, "Hf3": {"Vzz_1e21_V_per_m2": -2.72, "asymmetry": 0.0, "isotope": "177Hf", "quadrupole_coupling_size_MHz": 222, "highest_NQR_line_MHz": 47.5}, "Hf4": {"Vzz_1e21_V_per_m2": 1.6, "asymmetry": 0.0, "isotope": "177Hf", "quadrupole_coupling_size_MHz": 131, "highest_NQR_line_MHz": 28.0}, "C": {"Vzz_1e21_V_per_m2": 0.5, "asymmetry": 0.0}, "P": {"Vzz_1e21_V_per_m2": 0.16, "asymmetry": 0.0}, "N": {"Vzz_1e21_V_per_m2": -0.43, "asymmetry": 0.0, "Vzz_axis": "along c", "isotope": "14N", "quadrupole_coupling_size_MHz": 0.212, "highest_NQR_line_MHz": 0.159}}}, "ground_state": {"method": "r²SCAN", "program": "dft", "energy_above_hull_meV_per_atom": 112, "magnetic_order": "none"}, "notes_on_the_results": {"notes": ["By Löwdin's projections, N's p orbital along the axis of Vzz holds 1.42 electrons, and the two across it 1.41 each on average. These counts move charge from anions to cations, so they compare only between sites with like neighbours, and to about 0.03 electron. In our tests an imbalance of under 0.2 electron followed the gradient poorly.", "At Hf1, Hf2, Hf3, Hf4, C and P, a coarser mesh of k-points may change the gradient by up to a quarter, or by 0.04 × 10²¹ V/m² where it is small."]}, "run_times": {"this_property": ["r²SCAN single point with electric field gradients (12 atoms, 1,444 k-points): 12 s on 16 vCPUs (AMD EPYC).", "r²SCAN single point with electric field gradients (12 atoms, 576 k-points): 23 s on 4 vCPUs (AMD EPYC).", "r²SCAN single point (12 atoms, 576 k-points): 31 s on 4 vCPUs (AMD EPYC).", "Together these used 6.8 vCPU-minutes."]}}